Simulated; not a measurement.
{"formula": "Sr5P4", "space_group": "Cmce", "property": "lattice thermal conductivity", "of": {"temperature_K": 600}, "method": {"name": "the phonons' Boltzmann equation with three-phonon, four-phonon and isotope scattering, and wave-like tunnelling between branches, on forces from r²SCAN+rVV10", "program": "The DFT code, phono3py 4.13 and FourPhonon 1.3, with our own scripts for the force constants", "known_error": "In our test of r²SCAN near 300 K on 7 crystals with such strongly damped phonons, it was typically a factor of 1.4 from the measured value, and mostly too low."}, "notes": ["The conductivity is a mean over directions, for the perfect lattice as it is at 0 K, whether or not that survives to this temperature.", "The force constants were fitted to the forces in 78 randomly displaced supercells, with Born charges found by perturbation theory with r²SCAN.", "The strongest bonds set the cubic forces' share, which says little of a loosely held atom.", "The carriers' medians are weighted by the heat that each mode carries, and that of the free path needn't be the product of the other two. These medians follow whichever modes still carry the heat, so more scattering can raise them.", "Branches are counted from the lowest at each wavevector.", "The phonons' mesh has 490 wavevectors, and a listed mode's share of the heat is that of all its equivalent wavevectors together. The modes nearest Γ also stand for the longer waves that the mesh misses, so their shares, and those of the lowest frequencies, depend on the mesh.", "Tunnelling between branches is in the conductivity, and is left out of the shares of the heat and of the medians.", "An element's sites are numbered in the order in which the structure lists them.", "Wavevectors q are in the reciprocal axes of the conventional cell."], "caution": "Some of these results are doubtful; see the notes after them.", "structure": {"cell": {"a": 15.729, "b": 7.918, "c": 7.963}, "sites": [["Sr", "4a", 0, 0, 0], ["Sr", "16g", 0.147, 0.1686, 0.3365], ["P", "8d", 0.1963, 0, 0], ["P", "8f", 0, 0.103, 0.6025]], "relaxed_in": "r²SCAN+rVV10", "starting_structure": "a guess, made by putting other elements into another crystal's structure, and relaxing or resizing it with learned potentials"}, "values": {"conductivity_W_per_m_K": 1.2, "conductivity_by_axis_W_per_m_K": {"a": 1.2, "b": 1.1, "c": 1.3}, "isotopically_pure_conductivity_W_per_m_K": 1.2, "conductivity_in_100_nm_grains_W_per_m_K": 0.95, "conductivity_by_axis_within_one_100_nm_grain_W_per_m_K": {"a": 0.92, "b": 0.9, "c": 1.0}, "frequency_below_which_heat_is_carried_in_100_nm_grains_cm-1": {"50%": 44, "90%": 132}, "percent_of_heat_by_the_lowest_three_branches_in_100_nm_grains": 68, "lattice_thermal_diffusivity_mm2_per_s": 0.79, "isochoric_heat_capacity_MJ_per_m3_K": 1.48, "heat_carriers": {"median_free_path_nm": 16, "median_speed_km_per_s": 2.6, "median_lifetime_ps": 6.0, "percent_of_heat_capacity_that_carries_half_the_heat": 0.52}, "frequency_below_which_heat_is_carried_cm-1": {"50%": 38, "90%": 119}, "percent_of_heat_by_frequency_cm-1": {"0 to 20": 10, "20 to 40": 44, "40 to 60": 19, "60 to 80": 8, "80 to 100": 5, "100 to 120": 4, "120 to 140": 3, "140 to 160": 3, "over 160": 4}, "percent_of_heat_by_branch": {"1": 20, "2": 31, "3": 24, "4": 2, "5": 2, "6": 1, "7 to 54": 20}, "modes_that_carry_the_most_heat": [{"branch": 3, "at": "q = (1/5, 0, 0)", "equivalent_wavevectors": 2, "frequency_cm-1": 22, "speed_km_per_s": 5.0, "lifetime_ps": 32, "percent_of_heat": 3.8}, {"branch": 3, "at": "q = (0, 1/7, 0)", "equivalent_wavevectors": 2, "frequency_cm-1": 30, "speed_km_per_s": 5.0, "lifetime_ps": 18, "percent_of_heat": 3.4}, {"branch": 2, "at": "q = (1/5, 0, 1/7)", "equivalent_wavevectors": 4, "frequency_cm-1": 23, "speed_km_per_s": 3.0, "lifetime_ps": 26, "percent_of_heat": 2.9}, {"branch": 2, "at": "q = (1/5, 1/7, 0)", "equivalent_wavevectors": 4, "frequency_cm-1": 22, "speed_km_per_s": 3.4, "lifetime_ps": 20, "percent_of_heat": 2.7}, {"branch": 3, "at": "q = (0, 0, 1/7)", "equivalent_wavevectors": 2, "frequency_cm-1": 30, "speed_km_per_s": 4.9, "lifetime_ps": 15, "percent_of_heat": 2.7}, {"branch": 3, "at": "q = (1/5, 0, 1/7)", "equivalent_wavevectors": 4, "frequency_cm-1": 36, "speed_km_per_s": 4.7, "lifetime_ps": 9.3, "percent_of_heat": 2.5}, {"branch": 2, "at": "q = (0, 0, 1/7)", "equivalent_wavevectors": 2, "frequency_cm-1": 18, "speed_km_per_s": 3.0, "lifetime_ps": 37, "percent_of_heat": 2.5}, {"branch": 2, "at": "q = (1/5, 0, 0)", "equivalent_wavevectors": 2, "frequency_cm-1": 13, "speed_km_per_s": 3.0, "lifetime_ps": 57, "percent_of_heat": 2.4}], "heat_capacity_weighted_anharmonic_linewidth_percent_of_frequency": 5.3, "cubic_forces_at_classical_thermal_displacements_percent_of_harmonic": 27, "four_phonon_percent_of_heat_carrying_phonons_scattering": 9, "tunnelling_percent_of_conductivity": 21}, "ground_state": {"method": "r²SCAN+rVV10", "program": "dft", "energy_above_hull_meV_per_atom": 0, "magnetic_order": "none"}, "notes_on_the_results": {"notes": ["The conductivity would be 9% higher without four-phonon scattering, and unchanged in the relaxation-time approximation.", "Our own correction for the longest sound waves, which phono3py's mesh samples poorly, gives 12% of the conductivity.", "The grains' walls are taken to scatter every phonon. The conductivity in grains includes 0.25 W/(m K) of tunnelling, which was calculated again with the walls' scattering added to the modes' widths. The values by axis within one grain include tunnelling.", "Tunnelling isn't calculated again for the mean values without four-phonon scattering and with one isotope of each element, but is held at 0.25 W/(m K).", "By the fitted force constants, the lowest optical mode at Γ is 54 cm⁻¹, with 83% of its kinetic energy on Sr (56% on Sr2 and 27% on Sr1) and 17% on P; and the lowest mode of the waves that double the cell, at the zone-boundary point q = (1, 0, 0), is 16 cm⁻¹, with 83% of its kinetic energy on Sr (76% on Sr2) and 17% on P. Under 40 cm⁻¹ the fit can be off by tens of cm⁻¹, and can hide a weak instability. A mode can be low because its atoms are heavy, so these shares needn't show which atom is held most loosely.", "At 600 K its phonons are strongly damped. Heat then also shifts their frequencies, which is left out, and can change the value by a third or more.", "A separate calculation of its harmonic spectrum, by frozen waves, found no imaginary mode at its own wavevectors.", "The remaining notes are on the crystal's structure and ground state.", "At its size, the gap in r²SCAN+rVV10 is typically 20 to 40% too narrow, by our tests, and can be under half the real one."]}, "run_times": {"this_property": ["Drawing of randomly displaced supercells: 1 s on 4 vCPUs (Intel Xeon).", "r²SCAN+rVV10 single point, 82 runs: from 7 s (72 atoms, 2 k-points) to 43 s (90 atoms, 2×2×2 k-mesh) on 16 vCPUs, summing to 27 min.", "r²SCAN DFPT permittivity and Born charges with their ground state (18 atoms, 48 k-points, further k-points of its own for the field's response): 50 s on 16 vCPUs (AMD EPYC).", "phono3py and FourPhonon, phonon Boltzmann transport with three-phonon scattering and randomly sampled four-phonon processes, after a fit of force constants to given forces (18 atoms, 490 three-phonon q-points): 7.8 min on 16 vCPUs (AMD EPYC).", "Together these used 9.6 vCPU-hours."]}}